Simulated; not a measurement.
{"material": "amorphous Hf₈₉Zr₁₁ oxide", "nominal_atomic_percent": {"Hf": 29.67, "O": 66.67, "Zr": 3.67}, "how_its_cells_were_made": "The learned potential PET-MAD-S 1.6 cooled 6 melts of about 100 atoms (starting temperature 4200 to 4500 K) at 93 to 98 K/ps, with its pressure corrected to DFT's, to 45% of their starting temperature, and then to 300 K in a few ps. VASP, in r²SCAN+rVV10 without spin, then relaxed each glass's atoms and volume at 0 K. Springs kept the hot anions from pairing. So fast a quench leaves more disorder than a real glass has, and the composition may really crystallise or unmix.", "cell": "Number 1 of 6. One cell's values scatter about the glass's.", "atoms_in_the_cell": {"Hf": 30, "O": 68, "Zr": 4}, "structure": {"method": "A learned potential's quench, last relaxed in r²SCAN+rVV10 by our DFT code.", "cubic_cell_side_angstrom": 10.723, "positions_angstrom": {"Hf": [[5.76, 6.97, 3.97], [9.81, 8.87, 7.76], [2.04, 8.84, 1.67], [6.01, 3.61, 3.23], [4.47, 1.75, 5.69], [9.69, 2.05, 5.66], [1.97, 10.39, 7.77], [5.91, 9.6, 2.46], [7.13, 3.43, 8.42], [7.08, 8.77, 9.36], [8.89, 6.47, 3.21], [3.55, 1.36, 2.15], [10.52, 1.26, 1.91], [8.9, 8.94, 1.19], [4.2, 9.5, 10.06], [5.55, 5.8, 9.88], [0.22, 6.36, 0.73], [8.95, 9.73, 4.64], [1.5, 10.65, 4.57], [4.23, 2.01, 9.29], [0.3, 4.17, 3.8], [1.41, 3.26, 10.5], [1.81, 3.03, 7.15], [8.33, 4.2, 0.96], [10.36, 5.17, 8.4], [9.64, 1.26, 9.31], [1.86, 6.92, 4.38], [4.61, 8.96, 6.37], [2.28, 7.09, 8.52], [7.11, 0.38, 7.06]], "O": [[0.4, 1.57, 10.72], [5.18, 8.93, 4.21], [8.18, 10.5, 8.67], [8.91, 2.4, 1.75], [6.95, 9.62, 0.53], [7.4, 4.92, 10.03], [2.83, 0.18, 9.52], [0.05, 10.62, 8.41], [3.5, 8.8, 8.15], [1.0, 1.18, 6.31], [5.39, 0.69, 10.32], [2.83, 9.92, 5.95], [4.09, 3.32, 2.65], [10.64, 6.19, 4.39], [9.19, 0.19, 0.51], [7.72, 6.6, 4.81], [7.84, 10.36, 2.73], [5.61, 7.17, 6.09], [8.11, 9.02, 6.43], [7.41, 5.06, 2.64], [8.15, 0.7, 5.35], [10.6, 9.56, 5.71], [3.01, 7.01, 6.08], [8.96, 6.86, 1.11], [1.45, 5.24, 7.57], [5.54, 0.92, 2.38], [0.49, 3.53, 5.72], [5.17, 5.09, 4.4], [2.19, 4.96, 3.93], [5.87, 1.91, 7.68], [5.41, 7.88, 10.28], [3.53, 3.6, 6.17], [10.01, 5.0, 2.2], [9.58, 6.86, 7.41], [3.14, 1.22, 4.22], [0.57, 6.65, 9.53], [0.17, 2.98, 8.55], [9.03, 8.43, 9.69], [3.78, 6.97, 3.21], [5.45, 0.02, 5.87], [6.03, 2.52, 4.83], [6.9, 7.8, 2.54], [1.92, 4.98, 0.66], [9.19, 3.35, 4.35], [6.2, 4.79, 7.11], [2.67, 3.36, 8.99], [6.59, 3.05, 1.34], [2.68, 8.11, 10.5], [1.69, 0.17, 2.28], [6.9, 6.98, 8.53], [10.18, 4.55, 10.43], [4.05, 6.0, 8.46], [0.21, 8.7, 0.93], [8.63, 4.57, 7.53], [9.47, 8.43, 3.17], [4.9, 5.55, 1.0], [0.96, 2.84, 2.34], [3.11, 2.24, 0.44], [3.27, 1.43, 7.43], [5.8, 9.63, 8.04], [10.33, 0.69, 3.96], [3.97, 9.81, 1.46], [1.57, 6.87, 2.18], [8.58, 1.98, 7.46], [5.3, 3.7, 9.42], [7.99, 2.33, 10.0], [1.79, 8.84, 3.75], [1.08, 8.48, 7.72]], "Zr": [[3.3, 5.25, 2.13], [7.21, 1.17, 0.91], [7.66, 6.31, 6.82], [4.37, 5.4, 6.46]]}}, "density": {"method": "The volume that VASP's r²SCAN+rVV10 gave after the learned potential's quench.", "known_error": "It was 4% from the measured density (root mean square) in 45 oxide glasses and dense films.", "g_per_cm3": 9.17}, "thermal_conductivity": {"method": "Calculated by the harmonic theory of Allen and Feldman, in r²SCAN+rVV10 without spin, by our plane-wave PAW DFT code. That relaxed the cell's atoms again at its volume, to 0.003 eV/Å, and found its force constants by perturbation theory, at 500 eV and Γ. They were interpolated to 4×4×4 wavevectors, with the long-ranged forces of the Born charges. A mode's diffusivity sums its couplings to the others by the heat flux, and we gave that sum's delta function a Gaussian's standard deviation of 1.1 meV, which is four spacings of the lower half of the modes. The modes have Bose–Einstein statistics, and the structure is frozen at every temperature. Anharmonicity, the long free paths of sound waves, any electrons' heat and a film's interfaces are left out.", "known_error": "It usually reads low, and it failed its check on films. For about 55 bulk oxide glasses at room temperature, it gave a median 0.8 of the measured value, and 0.65 to 1.1 for eight in ten. About a quarter of those were measured as diffusivities, which we multiplied by our own heat capacities. For 19 oxide and nitride films the median was 0.8 too, but that range was 0.5 to 1.6, and it predicted the changes between one laboratory's films no better than assuming none. In–Zn and In–Ga–Zn oxides read 0.45 to 0.75, and no oxide of Hf or Zr could be checked. Other temperatures are nearly unchecked, and the cold values can be much lower still, as Si₃N₄'s was at 100 K.", "at_300_k_w_per_m_k": 0.889, "along_x_y_and_z_at_300_k_w_per_m_k": [0.926, 0.919, 0.822], "by_temperature_w_per_m_k": {"100 K": 0.429, "150 K": 0.596, "200 K": 0.725, "250 K": 0.82, "300 K": 0.889, "400 K": 0.975, "500 K": 1.02, "600 K": 1.05}}, "dielectric_response": {"method": "Perturbation theory in r²SCAN+rVV10 by our DFT code, on a shifted 2×2×2 mesh, with the ions' part from the harmonic modes at Γ. One soft mode can dominate that part in a cell.", "known_error": "These weren't themselves checked against measurements. In 356 oxide cells both constants were a median 2% above those of a method in VASP, whose static constant erred by about 25% against measured oxides. That one was 1.6 to 1.8 times too high for five of nine films with much La or Zr, and only 0.4 to 0.6 of the four highest measured constants, those of Nb₂O₅, SrTa₂O₆, LaLuO₃ and a bismuth borate.", "electronic_dielectric_constant": 4.5, "static_dielectric_constant": 21.7, "mean_born_charges_e": {"Hf": 5.02, "O": -2.52, "Zr": 5.18}}, "run_times": ["r²SCAN+rVV10 relaxation, perturbation theory with a field and Allen–Feldman sums in our DFT code (102 atoms): 880 s on 16 vCPUs (AMD EPYC)."]}